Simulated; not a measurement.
{"formula": "Sc2Co6B", "space_group": "I4/mmm", "property": "magnetic moments under pressure", "method": {"name": "r²SCAN, from cells of slightly less and more volume with the shape and atoms relaxed, at 0 K", "program": "dft", "known_error": "In our tests of r²SCAN on three strongly magnetic metals, the net moment's fall with pressure was within 12% of the measured one in two of them, but three times too small in YFe₂, and in 29 crystals whose d ln m/d ln V was 1 or more, another meta-GGA found no magnetic order in half, and typically differed by a factor of two in the rest."}, "notes": ["The remaining notes are on the crystal's structure and ground state.", "r²SCAN puts the magnetic metals Cr, Fe and Co too low in energy beside many of their compounds, so one that has been made can seem unstable, most of all where that element is among its competing phases.", "r²SCAN can give a metal moments that are too large, or that the real one lacks, and can choose the wrong order."], "caution": "The crystal's structure or ground state is in some doubt; see the notes after the results.", "structure": {"cell": {"a": 5.21, "c": 7.853}, "sites": [["Sc", "4d", 0, 0.5, 0.25], ["Co", "4e", 0, 0, 0.2493], ["Co", "8h", 0.2681, 0.2681, 0], ["B", "2a", 0, 0, 0]], "relaxed_in": "r²SCAN", "starting_structure": "a calculated one from the Alexandria database"}, "values": {"log_moment_slope_with_log_volume": 2.01, "hydrostatic_bulk_modulus_GPa": 154}, "ground_state": {"method": "r²SCAN", "program": "dft", "energy_above_hull_meV_per_atom": 113, "magnetic_order": "antiferromagnetic", "kind_of_order_is_decided_in_this_method": false}, "notes_on_the_results": {"notes": ["With 2% less and more volume (steps of 0.02 in ln V), and the shape and atoms relaxed, in the same magnetic order, the pressure changes by +3.22 and −2.95 GPa, which is a bulk modulus of 154 GPa. Each 1% of volume changes a by 0.28% and c by 0.44%.", "The integral of the spin density's size, which is 0.85 μB per atom, changes by −4.07% when squeezed and by +3.95% when stretched, so d ln m/d ln V is 2.01.", "The remaining notes are on the crystal's structure and ground state.", "The crystal's relaxation began in space group Fm-3m with 9 atoms in the primitive cell, and didn't keep that symmetry.", "The magnetic order is undecided, since the lowest states are too close to rank with confidence.", "Against the structure on which the magnetic orders were first compared, the lowest one's relaxation strains the crystal by up to 4.7% and shifts atoms by up to 0.10 Å."]}, "run_times": {"this_property": ["r²SCAN relaxation in a fixed cell, 7 runs (18 atoms, 392 k-points, spin-polarised): from 39 s (2 steps) to 2.0 min (3 steps) on 16 vCPUs (Intel Xeon), summing to 9.2 min."]}}